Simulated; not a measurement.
{"material": "Fe(110) on NiGe(011) (MnP structure)", "family": "metal films on silicides and a germanide", "design": {"metal": "Fe(110)", "substrate": "NiGe(011)"}, "interface": "Fe(110) on NiGe(011) (MnP structure)", "metal_structure": "bcc", "model": "A clean film on a clean face, at 0 K. It is strained to a common cell with at least six of its atoms to a layer, and never to a smaller one or a multiple of that, even where the two lattices match, so it usually meets the face at many different sites. The work of adhesion is the work to part them, or twice the metal's surface energy if that is less. The contact angle follows from it by the Young–Dupré equation.", "method": "r²SCAN+rVV10 with PAW at 450 eV, in the DFT code. The learned potential PET-MAD searched for the face's reconstruction and the film's placing, and DFT relaxed the lowest that it found, with the ceramic's lower half held and the film's outer layers rigid. There is no dipole correction. Each material's crystal and surface energy, and an insulator's band edges, were calculated once beforehand, and aren't among this design's timed runs.", "check_against_measurements": {"summary": "No measurement of wetting was found for these crystals, so the values are unchecked. On insulating oxides and halides, the same method's changes were 0.73 J/m² off, against 0.84 for predicting none.", "properties": {}}, "warnings": ["PET-MAD has no spin and distorts iron films, so this placing is little better than random. A defect left in the film can lower the work by about 0.25 J/m².", "The pair was screened for reactions by a potential with no spin, which can miss this metal's."], "work_of_adhesion_J_per_m2": 3.22, "work_to_part_J_per_m2": 3.22, "work_to_part_before_sides_relax_J_per_m2": 3.62, "work_to_part_by_PET_MAD_J_per_m2": 3.1, "contact_angle_degrees": 82, "metal_surface_energy_J_per_m2": 2.84, "ceramic_surface_energy_mean_of_both_faces_J_per_m2": 1.6, "first_layer_above_highest_ceramic_atom_angstrom": 1.79, "first_layer_to_nearest_ceramic_atom": {"Fe–Ge": {"least_angstrom": 2.28, "mean_angstrom": 2.54}, "Fe–Ni": {"least_angstrom": 2.62, "mean_angstrom": 2.8}}, "in_the_top_angstrom_of_a_cell_of_the_bare_face": "2 Ge and 2 Ni", "area_angstrom2": 106.9, "film_principal_strains": [0.0337, -0.0551], "angle_as_laid_between_film_shortest_in_plane_bond_and_face_shortest_repeat_degrees": 35.9, "k_mesh": [3, 2, 1], "crystals": ["NiGe is indexed in Pnma, with a = 5.301 Å, b = 3.433 Å, c = 5.782 Å, as DFT relaxed it. It started from the Crystallography Open Database's entry 9008935, which PET-MAD relaxed first."], "structure_relaxed_by_PET_MAD": {"cell_angstrom": [[5.301, 6.724, 0.0], [-10.602, 6.724, 0.0], [0.0, 0.0, 26.04]], "elements": ["Ge", "Ge", "Ge", "Ge", "Ge", "Ge", "Ni", "Ni", "Ni", "Ni", "Ni", "Ni", "Ni", "Ni", "Ni", "Ni", "Ni", "Ni", "Ge", "Ge", "Ge", "Ge", "Ge", "Ge", "Ge", "Ge", "Ge", "Ge", "Ge", "Ge", "Ni", "Ni", "Ni", "Ni", "Ni", "Ni", "Ni", "Ni", "Ni", "Ni", "Ni", "Ni", "Ge", "Ge", "Ge", "Ge", "Ge", "Ge", "Ge", "Ge", "Ge", "Ge", "Ge", "Ge", "Ni", "Ni", "Ni", "Ni", "Ni", "Ni", "Ni", "Ni", "Ni", "Ni", "Ni", "Ni", "Ge", "Ge", "Ge", "Ge", "Ge", "Ge", "Fe", "Fe", "Fe", "Fe", "Fe", "Fe", "Fe", "Fe", "Fe", "Fe", "Fe", "Fe", "Fe", "Fe", "Fe", "Fe", "Fe", "Fe", "Fe", "Fe", "Fe", "Fe", "Fe", "Fe", "Fe", "Fe", "Fe", "Fe", "Fe", "Fe", "Fe", "Fe", "Fe", "Fe", "Fe", "Fe", "Fe", "Fe", "Fe", "Fe", "Fe", "Fe", "Fe", "Fe", "Fe", "Fe", "Fe", "Fe", "Fe", "Fe", "Fe", "Fe", "Fe", "Fe", "Fe", "Fe", "Fe", "Fe", "Fe", "Fe", "Fe", "Fe", "Fe", "Fe", "Fe", "Fe", "Fe", "Fe", "Fe", "Fe", "Fe", "Fe", "Fe", "Fe", "Fe", "Fe"], "positions_angstrom": [[-6.244, 6.198, 5.501], [4.358, 6.198, 5.501], [-0.943, 6.198, 5.501], [-1.707, 9.56, 5.5], [-7.008, 9.56, 5.5], [-1.707, 2.836, 5.5], [-5.33, 8.204, 6.398], [-0.029, 1.479, 6.398], [-0.029, 8.204, 6.398], [-2.621, 11.566, 6.398], [2.68, 4.841, 6.398], [-2.621, 4.841, 6.398], [-5.375, 4.187, 6.594], [-5.375, 10.911, 6.594], [-0.074, 4.187, 6.594], [-2.576, 7.549, 6.593], [-7.877, 7.549, 6.593], [2.724, 7.549, 6.593], [-9.602, 6.178, 7.316], [1.0, 6.178, 7.316], [-4.301, 6.178, 7.316], [-3.65, 9.54, 7.316], [1.65, 2.815, 7.316], [-3.65, 2.815, 7.316], [-1.036, 7.744, 8.42], [-6.336, 7.744, 8.42], [-1.036, 1.02, 8.42], [-1.615, 11.106, 8.421], [-6.916, 11.106, 8.421], [-1.615, 4.382, 8.421], [-5.272, 9.715, 9.187], [0.029, 2.991, 9.187], [0.029, 9.715, 9.187], [-7.98, 6.353, 9.187], [2.622, 6.353, 9.187], [-2.679, 6.353, 9.187], [-5.318, 5.834, 9.535], [-5.304, 12.542, 9.526], [0.001, 5.798, 9.525], [-2.646, 9.177, 9.507], [-7.941, 9.176, 9.51], [-2.639, 2.458, 9.534], [-4.211, 7.768, 10.452], [-9.538, 7.773, 10.389], [1.038, 7.766, 10.36], [-3.681, 11.138, 10.385], [1.604, 4.384, 10.431], [-3.737, 4.394, 10.383], [-1.125, 9.507, 11.35], [-6.318, 9.505, 11.295], [-0.99, 2.727, 11.327], [-6.921, 6.125, 11.355], [3.66, 6.122, 11.312], [-1.634, 6.098, 11.305], [-5.279, 11.552, 12.182], [-0.025, 4.699, 12.284], [-5.339, 4.729, 12.342], [-2.649, 8.172, 12.521], [-7.903, 8.151, 12.265], [2.673, 8.067, 12.266], [-0.11, 7.411, 12.439], [-5.345, 7.445, 12.53], [-0.102, 0.799, 12.448], [-2.644, 10.893, 12.562], [2.775, 4.1, 12.564], [-2.588, 3.994, 12.441], [-4.545, 9.629, 13.176], [0.998, 2.721, 13.328], [0.887, 9.371, 12.982], [-8.907, 6.269, 13.113], [1.691, 6.1, 13.115], [-3.49, 6.033, 13.048], [3.827, 6.695, 14.657], [2.117, 4.894, 15.022], [-0.128, 4.033, 14.824], [-1.853, 2.435, 14.713], [1.531, 7.746, 14.782], [-0.383, 6.277, 14.762], [-2.319, 4.849, 14.874], [-4.176, 3.49, 15.026], [-0.866, 8.724, 14.742], [-2.747, 7.231, 14.938], [-4.948, 6.044, 14.841], [-6.627, 4.435, 14.781], [-3.04, 9.584, 14.895], [-5.396, 8.362, 14.894], [-7.208, 6.899, 14.758], [-9.237, 5.1, 15.01], [-6.14, 10.963, 14.68], [2.899, 2.563, 14.823], [0.701, 0.968, 14.954], [-0.31, -1.059, 16.539], [3.336, 3.965, 16.688], [1.222, 2.724, 16.58], [-0.863, 1.306, 16.592], [2.616, 6.54, 16.652], [0.568, 5.213, 16.701], [-1.316, 3.706, 16.684], [-3.144, 2.249, 16.668], [0.094, 7.673, 16.628], [-1.717, 6.152, 16.685], [-3.787, 4.948, 16.716], [-5.738, 3.392, 16.675], [-2.215, 8.577, 16.715], [-4.347, 7.364, 16.684], [-6.297, 5.851, 16.674], [-8.034, 4.283, 16.69], [-4.915, 9.929, 16.582], [-6.82, 8.273, 16.675], [-8.652, 6.748, 16.654], [4.15, 6.673, 18.521], [2.197, 5.257, 18.521], [0.244, 3.841, 18.521], [-1.709, 2.426, 18.521], [1.639, 7.734, 18.521], [-0.314, 6.319, 18.521], [-2.267, 4.903, 18.521], [-4.22, 3.487, 18.521], [-0.872, 8.796, 18.521], [-2.825, 7.38, 18.521], [-4.778, 5.965, 18.521], [-6.73, 4.549, 18.521], [-3.382, 9.858, 18.521], [-5.336, 8.442, 18.521], [-7.288, 7.027, 18.521], [-9.241, 5.611, 18.521], [-5.893, 10.92, 18.521], [2.755, 2.78, 18.521], [0.802, 1.364, 18.521], [0.105, -0.583, 20.54], [3.453, 4.726, 20.54], [1.5, 3.31, 20.54], [-0.453, 1.895, 20.54], [2.895, 7.204, 20.54], [0.942, 5.788, 20.54], [-1.011, 4.372, 20.54], [-2.964, 2.956, 20.54], [0.384, 8.265, 20.54], [-1.569, 6.85, 20.54], [-3.522, 5.434, 20.54], [-5.475, 4.018, 20.54], [-2.127, 9.327, 20.54], [-4.08, 7.911, 20.54], [-6.033, 6.496, 20.54], [-7.986, 5.08, 20.54], [-4.638, 10.389, 20.54], [-6.591, 8.973, 20.54], [-8.544, 7.557, 20.54]]}, "structure_relaxed_by_DFT": {"cell_angstrom": [[5.301, 6.724, 0.0], [-10.602, 6.724, 0.0], [0.0, 0.0, 26.04]], "elements": ["Ge", "Ge", "Ge", "Ge", "Ge", "Ge", "Ni", "Ni", "Ni", "Ni", "Ni", "Ni", "Ni", "Ni", "Ni", "Ni", "Ni", "Ni", "Ge", "Ge", "Ge", "Ge", "Ge", "Ge", "Ge", "Ge", "Ge", "Ge", "Ge", "Ge", "Ni", "Ni", "Ni", "Ni", "Ni", "Ni", "Ni", "Ni", "Ni", "Ni", "Ni", "Ni", "Ge", "Ge", "Ge", "Ge", "Ge", "Ge", "Ge", "Ge", "Ge", "Ge", "Ge", "Ge", "Ni", "Ni", "Ni", "Ni", "Ni", "Ni", "Ni", "Ni", "Ni", "Ni", "Ni", "Ni", "Ge", "Ge", "Ge", "Ge", "Ge", "Ge", "Fe", "Fe", "Fe", "Fe", "Fe", "Fe", "Fe", "Fe", "Fe", "Fe", "Fe", "Fe", "Fe", "Fe", "Fe", "Fe", "Fe", "Fe", "Fe", "Fe", "Fe", "Fe", "Fe", "Fe", "Fe", "Fe", "Fe", "Fe", "Fe", "Fe", "Fe", "Fe", "Fe", "Fe", "Fe", "Fe", "Fe", "Fe", "Fe", "Fe", "Fe", "Fe", "Fe", "Fe", "Fe", "Fe", "Fe", "Fe", "Fe", "Fe", "Fe", "Fe", "Fe", "Fe", "Fe", "Fe", "Fe", "Fe", "Fe", "Fe", "Fe", "Fe", "Fe", "Fe", "Fe", "Fe", "Fe", "Fe", "Fe", "Fe", "Fe", "Fe", "Fe", "Fe", "Fe", "Fe"], "positions_angstrom": [[-6.244, 6.198, 5.501], [4.358, 6.198, 5.501], [-0.943, 6.198, 5.501], [-1.707, 9.56, 5.5], [-7.008, 9.56, 5.5], [-1.707, 2.836, 5.5], [-5.33, 8.204, 6.398], [-0.029, 1.479, 6.398], [-0.029, 8.204, 6.398], [-2.621, 11.566, 6.398], [2.68, 4.841, 6.398], [-2.621, 4.841, 6.398], [-5.375, 4.187, 6.594], [-5.375, 10.911, 6.594], [-0.074, 4.187, 6.594], [-2.576, 7.549, 6.593], [-7.877, 7.549, 6.593], [2.724, 7.549, 6.593], [-9.602, 6.178, 7.316], [1.0, 6.178, 7.316], [-4.301, 6.178, 7.316], [-3.65, 9.54, 7.316], [1.65, 2.815, 7.316], [-3.65, 2.815, 7.316], [-1.036, 7.744, 8.42], [-6.336, 7.744, 8.42], [-1.036, 1.02, 8.42], [-1.615, 11.106, 8.421], [-6.916, 11.106, 8.421], [-1.615, 4.382, 8.421], [-5.272, 9.715, 9.187], [0.029, 2.991, 9.187], [0.029, 9.715, 9.187], [-7.98, 6.353, 9.187], [2.622, 6.353, 9.187], [-2.679, 6.353, 9.187], [-5.324, 5.82, 9.501], [-5.306, 12.523, 9.504], [-0.012, 5.792, 9.507], [-2.644, 9.164, 9.51], [-7.935, 9.168, 9.496], [-2.645, 2.446, 9.52], [-4.241, 7.748, 10.41], [-9.543, 7.762, 10.342], [1.014, 7.759, 10.344], [-3.677, 11.124, 10.371], [1.599, 4.387, 10.415], [-3.749, 4.385, 10.372], [-1.088, 9.442, 11.376], [-6.321, 9.447, 11.305], [-0.984, 2.721, 11.305], [-6.896, 6.047, 11.373], [3.661, 6.041, 11.302], [-1.66, 6.042, 11.312], [-5.28, 11.465, 12.211], [-0.057, 4.685, 12.349], [-5.354, 4.628, 12.447], [-2.682, 8.051, 12.354], [-7.899, 8.095, 12.28], [2.679, 8.017, 12.148], [-0.134, 7.362, 12.446], [-5.335, 7.355, 12.531], [-0.119, 0.758, 12.382], [-2.645, 10.819, 12.55], [2.783, 4.08, 12.538], [-2.612, 3.946, 12.407], [-4.473, 9.472, 13.077], [0.976, 2.72, 13.109], [0.965, 9.275, 13.019], [-8.948, 6.199, 13.017], [1.69, 6.087, 13.078], [-3.517, 5.954, 13.08], [4.107, 6.463, 14.605], [2.213, 5.0, 15.066], [0.211, 3.747, 15.068], [-1.653, 2.303, 14.55], [1.668, 7.691, 14.907], [-0.264, 6.216, 14.834], [-2.172, 4.787, 14.878], [-4.177, 3.541, 15.066], [-0.827, 8.693, 14.778], [-2.75, 7.253, 14.952], [-4.838, 5.913, 15.01], [-6.685, 4.41, 14.822], [-3.245, 9.648, 15.037], [-5.343, 8.316, 15.0], [-7.251, 6.848, 14.797], [-9.218, 5.27, 15.077], [-5.933, 10.73, 14.809], [2.774, 2.555, 14.872], [0.811, 1.068, 14.898], [0.066, -0.742, 16.941], [3.472, 4.519, 16.98], [1.506, 3.114, 16.993], [-0.467, 1.739, 16.898], [2.917, 7.012, 16.907], [0.943, 5.644, 16.995], [-1.013, 4.234, 16.997], [-2.909, 2.781, 16.941], [0.414, 8.13, 16.945], [-1.53, 6.693, 16.966], [-3.498, 5.295, 16.983], [-5.472, 3.882, 16.996], [-2.071, 9.14, 16.984], [-4.063, 7.75, 17.003], [-6.052, 6.347, 16.979], [-7.959, 4.879, 17.0], [-4.65, 10.21, 16.979], [-6.606, 8.792, 16.982], [-8.552, 7.353, 16.948], [4.149, 6.492, 19.022], [2.196, 5.077, 19.022], [0.243, 3.661, 19.022], [-1.71, 2.245, 19.022], [1.638, 7.554, 19.022], [-0.315, 6.138, 19.022], [-2.268, 4.723, 19.022], [-4.221, 3.307, 19.022], [-0.873, 8.616, 19.022], [-2.826, 7.2, 19.022], [-4.779, 5.784, 19.022], [-6.732, 4.369, 19.022], [-3.384, 9.678, 19.022], [-5.337, 8.262, 19.022], [-7.29, 6.846, 19.022], [-9.242, 5.43, 19.022], [-5.895, 10.739, 19.022], [2.754, 2.599, 19.022], [0.801, 1.184, 19.022], [0.104, -0.763, 21.041], [3.452, 4.546, 21.041], [1.498, 3.13, 21.041], [-0.454, 1.714, 21.041], [2.894, 7.023, 21.041], [0.941, 5.607, 21.041], [-1.012, 4.192, 21.041], [-2.965, 2.776, 21.041], [0.383, 8.085, 21.041], [-1.57, 6.669, 21.041], [-3.523, 5.254, 21.041], [-5.476, 3.838, 21.041], [-2.128, 9.147, 21.041], [-4.081, 7.731, 21.041], [-6.034, 6.315, 21.041], [-7.987, 4.9, 21.041], [-4.639, 10.208, 21.041], [-6.592, 8.793, 21.041], [-8.545, 7.377, 21.041]]}, "run_times": ["search of a film's placings with PET-MAD (148 atoms): 181 s on 16 vCPUs (AMD EPYC).", "r²SCAN+rVV10 relaxation of a slab (148 atoms): 1,626 s on 60 vCPUs (AMD EPYC).", "r²SCAN+rVV10 relaxation of a slab, 4 runs (72 to 76 atoms): 95 to 964 s each on 16 vCPUs (AMD EPYC, Intel Xeon)."]}